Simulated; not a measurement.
{"formula": "SrAgGaGe2", "space_group": "I-4m2", "property": "orbital make-up of the electronic states", "method": {"name": "r²SCAN, with Löwdin's projections of the states", "program": "our DFT code", "known_error": "In our tests on 61 crystals, our DFT code and VASP agreed within 0.05 eV on a centre and 1 point on a share nine times in ten, but another choice of orbitals often changes a share by 10 to 60% of itself, and typically moves a centre by 0.1 eV, or by 0.3 for an early metal's d and 0.7 for a metal's p."}, "notes": ["Our DFT code projects the states on free atoms' orbitals, made orthogonal by Löwdin's method, and our own script averages over energy, so counts and shares are approximate.", "A shell's centre is the mean energy of the middle 80% of its filled states, over all its element's atoms, and its marks are the means around their 10% and 90% points. Its count includes its share of the bonds, so a formally empty shell has one too.", "Energies are from the Fermi level, and states are counted down to −12 eV, or −17 for Ga 4s, Ga 4p, Ge 4s and Ge 4p. A shell may have gaps between its marks, so its centre is a mean and needn't be a level. Weight in a distant band can pull a mark far out, and the centre too.", "Densities of states are of both spins, and are converged to about 5%, except beside narrow peaks and in dips. Those at the Fermi level are averaged over about 0.1 eV, so beside a steep edge they take in its tail.", "The rest of the states lies in shells that aren't named, such as most elements' outer s, or in no orbital, as between the atoms. Most metals' empty p shells aren't projected on, so their neighbours' counts and shares take in part of that weight.", "The empty d shell of Sr is projected on for the shares, and not for the counts.", "The d shell of Sr is wide enough to take in part of the neighbours' states, so its weight at the Fermi level can be too high."], "structure": {"cell": {"a": 4.511, "c": 10.633}, "sites": [["Sr", "2a", 0, 0, 0], ["Ag", "2c", 0, 0.5, 0.25], ["Ga", "2d", 0, 0.5, 0.75], ["Ge", "4e", 0, 0, 0.3831]], "relaxed_in": "r²SCAN", "starting_structure": "a calculated one from the Alexandria database"}, "values": {"filled_shells": {"Ag 4d": {"electrons_per_atom": 9.8, "centre_eV": -5.48, "lower_mark_eV": -6.2, "upper_mark_eV": -4.2}, "Ga 4s": {"electrons_per_atom": 1.3, "centre_eV": -6.55, "lower_mark_eV": -10.7, "upper_mark_eV": -1.4}, "Ga 4p": {"electrons_per_atom": 2.1, "centre_eV": -4.34, "lower_mark_eV": -9.9, "upper_mark_eV": -1.2}, "Ge 4s": {"electrons_per_atom": 1.4, "centre_eV": -9.11, "lower_mark_eV": -11.1, "upper_mark_eV": -3.4}, "Ge 4p": {"electrons_per_atom": 3.2, "centre_eV": -3.39, "lower_mark_eV": -7.3, "upper_mark_eV": -0.9}}, "states_at_the_fermi_level_per_eV_per_atom": 0.18, "mean_states_per_eV_per_atom_in_ranges_from_the_fermi_level": {"−1.5 to 0 eV": 0.28, "−0.3 to 0 eV": 0.23, "0 to 0.3 eV": 0.23, "0 to 1.5 eV": 0.35}, "shares_at_the_fermi_level_percent": {"Ge 4p": 42, "Sr 4d": 14, "Ga 4p": 12, "Ga 4s": 10, "Ge 4s": 6, "Ag 4d": 5, "the rest": 10}, "states_at_the_fermi_level_per_eV_per_atom_of_its_element": {"Sr 4d": 0.13, "Ag 4d": 0.042, "Ga 4s": 0.094, "Ga 4p": 0.11, "Ge 4s": 0.029, "Ge 4p": 0.19}}, "ground_state": {"method": "r²SCAN", "program": "our DFT code", "energy_above_hull_meV_per_atom": 46, "magnetic_order": "none"}, "notes_on_the_results": {"notes": ["Within 1.5 eV of the Fermi level the density of states, per eV and atom and averaged over about 0.1 eV, is highest (0.53) at +0.50 eV. Within 1.5 eV of the Fermi level it is lowest (0.18) at +0.05 eV."]}, "run_times": {"this_property": ["Our DFT code, r²SCAN single point with density of states, 2 runs (5 atoms, 9×9×9 k-mesh, 16×16×16 k-mesh for the density of states): 49 to 51 s each on 4 vCPUs (AMD EPYC).", "Of these, the runs added for the analysis of the shells (methods run: r²SCAN) used 3.3 vCPU-minutes.", "Of these, the runs added for the analysis of the Fermi level (methods run: r²SCAN) used 3.4 vCPU-minutes.", "A calculation may also rest on runs that weren't added for it."]}}